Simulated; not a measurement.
{"material": "amorphous SiO₂/largely crystalline HfO₂ with an oxide layer of 50% Ga and 50% Po", "family": "dipole layers between amorphous silica and largely crystalline hafnia", "design": {"dopant": "Ga", "codopant": "Po", "share": 50}, "added_cations_1e14_per_cm2": {"Ga": 3.63, "Po": 3.63}, "method": "Learned potentials made this structure. NEP89 quenched the two films, and PET-MAD relaxed them, and then, with every mass set to 25 u, melted the middle of the stack at 5000 K, held it at 3200 K for 4.5 ps, cooled it to 1400 K in 9 ps and then to 100 K, and relaxed it. r²SCAN at 500 eV (PAW, Γ point, dipole correction) then relaxed it for up to 12 steps, towards 0.12 eV/Å. Atoms tagged 0 stayed where the potentials put them, and those tagged 2 moved as one body. The undoped stacks' and crystalline oxides' values were calculated beforehand in the DFT code, with the same PAW files. A threshold shift is the vacuum step of a blank, which is the same stack with a layer of HfO₂, less this stack's.", "check_against_measurements": "This method missed its check: for six elements, differences between mean shifts were 0.32 V off, where 0.25 was allowed and predicting no change gives 0.44. That supports a large change's direction, and not its size. The other quantities are unchecked. No measured shift was compared for Ga. No measured shift was compared for Po.", "limits": "There is no silicon channel, gate metal or fixed charge, and the layer was put at the interface by hand. The potentials have no explicit long-range electrostatics. PET-MAD's energies favour large dipoles more than r²SCAN's do, so it probably exaggerates differences between layers. The slab's free faces can set its gap. The melt's height is fixed by an assumed volume for each oxide, which the added thickness mostly repeats.", "note": "This is one small glass. Its step scatters from glass to glass by 0.6 to 1.2 V, depending on the layer, so only the mean of many is a prediction. A state's shares are as the DFT code divides it among the atoms, and another division would give other shares.", "zero_of_the_shifts": "The blank only adds HfO₂ to HfO₂, which should shift nothing, yet its vacuum step lies 0.26 ± 0.05 V from that of the stack with no layer, for an unknown cause. So the zero of these shifts is unsure by about that much, and those from the blank were mostly more negative than the measured ones.", "threshold_shift_of_all_cells_V": {"mean": -0.516, "standard_error": 0.066, "cells": 127, "mean_from_the_stack_with_no_layer": -0.252}, "r2SCAN": {"vacuum_step_hafnia_less_silica_eV": -2.103, "slab_gap_eV": 3.428, "highest_filled_state_shares": {"O": 0.95, "Si": 0.02, "Hf": 0.01, "Po": 0.01, "Ga": 0.01}, "lowest_empty_state_shares": {"O": 0.49, "Si": 0.0, "Hf": 0.35, "Po": 0.15, "Ga": 0.01}, "threshold_shift_V": 0.458, "largest_force_left_eV_per_angstrom": 0.096, "dopants": {"Ga": {"effective_coordination_number": 4.44, "oxygen_bond_angstrom": 1.902, "share_of_its_oxygens_on_Si": 0.18, "share_of_its_oxygens_on_Hf": 0.71}, "Po": {"effective_coordination_number": 4.16, "oxygen_bond_angstrom": 2.128, "share_of_its_oxygens_on_Si": 0.2, "share_of_its_oxygens_on_Hf": 0.53}}, "Si_O_Si_bridges": 41, "oxygens_on_one_Si": 14, "O_O_bonds": 0}, "structure_from_the_learned_potentials": {"cell_angstrom": [10.5, 10.5, 29.0], "elements": "O O O O O O Si Si Si O O O Si O Si Si Si Si O O O O O Si O O O Si O O Si O O O Si O O O Si O O Si O O O O O Si Si O Si O O O O O Si O O Si O Si O Si Si Si O O Si O O O O Hf Hf O Hf Hf O O Hf O O O Hf O O O O O O O Hf O Hf O O O O O Hf Hf O O O Hf Hf Hf O Hf O Hf O O O Hf O Hf O O O O O Hf O O O O O Hf O O Hf O Hf O O O Hf O O Hf Hf O O Po Ga O Po O Ga O O Ga O O Ga O O O O O O Po O Po", "tags": "1100110000001101000110000111010110110110110000010000101110000101010101111222211212222121212221212122212221121111211212122121111222121111111122121111111111111111111111", "positions_angstrom": [[3.23, 6.038, 15.992], [2.339, 5.873, 10.371], [2.245, 6.961, 5.916], [9.739, 0.756, 5.129], [1.562, 1.213, 11.013], [6.34, 10.325, 10.425], [4.377, 3.445, 6.697], [8.325, 4.834, 6.478], [2.793, 5.748, 6.844], [3.972, 4.904, 6.065], [1.731, 2.239, 8.768], [9.006, 8.667, 5.457], [3.849, 8.459, 11.885], [4.067, 7.876, 10.385], [6.05, 4.673, 8.706], [6.575, 9.737, 11.906], [5.438, 9.182, 6.534], [8.047, 7.608, 6.254], [8.058, 1.578, 6.9], [3.162, 3.238, 10.974], [0.164, 10.235, 18.166], [2.16, 9.079, 7.667], [0.265, 2.458, 6.706], [9.608, 6.411, 8.489], [4.755, 3.789, 8.258], [6.857, 3.844, 9.891], [8.991, 3.433, 14.383], [2.237, 10.341, 10.484], [3.973, 8.956, 5.858], [8.081, 2.41, 11.913], [6.451, 1.424, 6.778], [7.481, 0.05, 13.03], [6.374, 3.245, 14.865], [10.213, 9.863, 7.337], [0.81, 5.436, 10.866], [0.685, 3.812, 10.649], [1.187, 9.284, 5.259], [5.279, 5.833, 9.578], [3.923, 3.007, 12.392], [9.506, 5.06, 7.59], [9.97, 5.985, 10.026], [9.448, 5.618, 19.131], [5.422, 9.258, 8.177], [1.712, 4.614, 7.316], [3.032, 2.526, 6.584], [6.487, 8.022, 6.127], [5.645, 2.652, 6.066], [3.745, 6.442, 9.701], [9.346, 2.083, 6.04], [3.34, 6.514, 8.157], [2.411, 8.58, 6.131], [6.914, 4.845, 7.325], [5.082, 9.395, 12.466], [8.411, 7.38, 7.863], [0.976, 9.597, 9.731], [7.423, 8.308, 12.005], [1.779, 2.666, 10.35], [0.404, 7.352, 8.26], [8.251, 6.157, 5.541], [1.647, 2.975, 7.338], [6.047, 0.08, 5.974], [1.668, 1.881, 14.317], [5.942, 1.275, 8.311], [6.824, 3.391, 11.502], [10.173, 9.781, 5.716], [5.279, 0.033, 9.189], [8.738, 3.546, 5.556], [3.711, 0.16, 9.72], [0.667, 8.96, 8.28], [3.74, 7.215, 12.869], [2.567, 9.436, 11.782], [0.305, 1.281, 13.64], [8.132, 9.173, 17.647], [2.009, 4.427, 22.338], [9.006, 4.421, 22.344], [0.257, 0.286, 22.047], [0.262, 7.011, 23.44], [7.261, 8.935, 19.393], [5.32, 9.697, 20.233], [7.26, 5.536, 22.059], [7.154, 2.272, 19.627], [7.26, 0.287, 22.053], [5.512, 5.867, 23.871], [0.242, 3.008, 21.855], [3.758, 1.758, 23.439], [2.851, 8.882, 14.972], [2.007, 0.618, 23.856], [9.184, 1.786, 19.682], [5.506, 3.055, 23.824], [0.31, 5.804, 15.527], [2.017, 8.311, 23.803], [3.776, 8.26, 21.851], [0.254, 1.759, 23.438], [5.007, 2.071, 19.598], [3.767, 7.013, 23.439], [7.182, 0.43, 19.055], [9.013, 8.308, 23.816], [9.194, 4.433, 20.24], [2.013, 5.871, 23.862], [2.001, 3.057, 23.805], [5.513, 9.672, 22.335], [0.479, 8.799, 19.463], [9.009, 0.613, 23.864], [3.762, 0.287, 22.045], [5.517, 8.309, 23.814], [3.631, 3.67, 19.366], [3.968, 10.17, 16.006], [5.512, 4.422, 22.347], [1.829, 8.116, 17.902], [0.288, 2.981, 19.557], [1.877, 4.247, 20.242], [8.858, 1.598, 13.549], [5.504, 0.612, 23.862], [9.078, 9.269, 20.226], [2.156, 9.616, 20.26], [7.256, 1.759, 23.446], [5.274, 4.816, 20.261], [9.008, 9.672, 22.337], [7.591, 2.546, 17.717], [9.015, 5.865, 23.868], [3.766, 3.008, 21.858], [2.26, 1.027, 15.619], [3.764, 5.535, 22.054], [8.944, 0.567, 17.742], [0.198, 2.271, 17.458], [10.004, 8.358, 13.816], [5.496, 4.582, 17.482], [9.0, 3.056, 23.822], [7.254, 3.006, 21.861], [2.011, 9.677, 22.331], [5.275, 8.617, 15.824], [0.259, 5.533, 22.054], [3.74, 0.389, 19.738], [1.219, 3.278, 15.025], [10.093, 3.953, 16.014], [6.901, 4.677, 12.447], [8.429, 1.024, 15.678], [10.199, 4.575, 18.085], [4.508, 6.697, 20.171], [2.154, 1.859, 19.475], [0.256, 8.258, 21.854], [7.265, 7.013, 23.446], [4.068, 7.406, 14.785], [7.266, 8.257, 21.856], [3.329, 5.894, 18.911], [8.015, 8.293, 13.998], [10.407, 6.515, 13.849], [8.498, 6.287, 13.854], [1.758, 6.206, 17.439], [0.043, 6.78, 19.353], [6.842, 1.956, 16.106], [4.033, 4.305, 13.368], [5.253, 1.144, 15.984], [7.454, 4.709, 14.185], [5.667, 5.759, 14.998], [8.064, 6.316, 18.756], [2.01, 1.677, 17.389], [3.301, 0.156, 17.835], [0.678, 5.834, 12.407], [2.976, 3.322, 17.532], [5.82, 7.467, 19.026], [2.986, 1.976, 13.32], [5.419, 2.548, 11.899], [6.72, 6.146, 17.067], [8.121, 4.964, 16.152], [4.474, 4.034, 15.429]]}, "structure_after_r2SCAN": {"cell_angstrom": [10.5, 10.5, 29.0], "elements": "O O O O O O Si Si Si O O O Si O Si Si Si Si O O O O O Si O O O Si O O Si O O O Si O O O Si O O Si O O O O O Si Si O Si O O O O O Si O O Si O Si O Si Si Si O O Si O O O O Hf Hf O Hf Hf O O Hf O O O Hf O O O O O O O Hf O Hf O O O O O Hf Hf O O O Hf Hf Hf O Hf O Hf O O O Hf O Hf O O O O O Hf O O O O O Hf O O Hf O Hf O O O Hf O O Hf Hf O O Po Ga O Po O Ga O O Ga O O Ga O O O O O O Po O Po", "tags": "1100110000001101000110000111010110110110110000010000101110000101010101111222211212222121212221212122212221121111211212122121111222121111111122121111111111111111111111", "positions_angstrom": [[3.389, 5.71, 15.728], [2.349, 5.919, 10.381], [2.245, 6.961, 5.916], [9.739, 0.756, 5.129], [1.604, 1.244, 11.001], [6.341, 10.267, 10.409], [4.377, 3.445, 6.697], [8.325, 4.834, 6.478], [2.793, 5.748, 6.844], [3.972, 4.904, 6.065], [1.731, 2.239, 8.768], [9.006, 8.667, 5.457], [3.842, 8.479, 11.769], [4.072, 7.958, 10.255], [6.05, 4.673, 8.706], [6.537, 9.699, 11.9], [5.438, 9.182, 6.534], [8.047, 7.608, 6.254], [8.058, 1.578, 6.9], [3.256, 3.243, 10.817], [0.297, 9.996, 17.802], [2.16, 9.079, 7.667], [0.265, 2.458, 6.706], [9.608, 6.411, 8.489], [4.755, 3.789, 8.258], [6.962, 3.834, 9.766], [9.172, 3.308, 14.066], [2.239, 10.36, 10.454], [3.973, 8.956, 5.858], [8.211, 2.306, 11.646], [6.451, 1.424, 6.778], [7.473, 0.059, 12.954], [6.526, 3.053, 14.56], [10.213, 9.863, 7.337], [0.826, 5.469, 10.863], [0.752, 3.834, 10.697], [1.187, 9.284, 5.259], [5.275, 5.804, 9.621], [4.065, 3.005, 12.19], [9.506, 5.06, 7.59], [9.976, 5.976, 10.022], [9.591, 5.344, 18.832], [5.422, 9.258, 8.177], [1.712, 4.614, 7.316], [3.032, 2.526, 6.584], [6.487, 8.022, 6.127], [5.645, 2.652, 6.066], [3.756, 6.464, 9.689], [9.346, 2.083, 6.04], [3.34, 6.514, 8.157], [2.411, 8.58, 6.131], [6.914, 4.845, 7.325], [5.004, 9.455, 12.438], [8.411, 7.38, 7.863], [0.961, 9.635, 9.719], [7.304, 8.25, 12.136], [1.817, 2.688, 10.319], [0.404, 7.352, 8.26], [8.251, 6.157, 5.541], [1.647, 2.975, 7.338], [6.047, 0.08, 5.974], [1.835, 1.743, 14.034], [5.942, 1.275, 8.311], [6.983, 3.344, 11.332], [10.173, 9.781, 5.716], [5.285, 0.029, 9.178], [8.738, 3.546, 5.556], [3.721, 0.184, 9.722], [0.667, 8.96, 8.28], [3.809, 7.119, 12.6], [2.534, 9.421, 11.747], [0.462, 1.165, 13.389], [8.246, 8.876, 17.202], [2.118, 4.08, 21.95], [9.115, 4.074, 21.956], [0.366, -0.062, 21.658], [0.371, 6.663, 23.051], [7.394, 8.588, 18.969], [5.43, 9.317, 19.839], [7.369, 5.189, 21.671], [7.251, 1.915, 19.298], [7.369, -0.06, 21.665], [5.62, 5.52, 23.482], [0.35, 2.66, 21.467], [3.867, 1.41, 23.051], [2.946, 8.446, 14.886], [2.116, 0.27, 23.468], [9.302, 1.474, 19.315], [5.615, 2.708, 23.435], [0.383, 5.655, 15.379], [2.126, 7.963, 23.414], [3.885, 7.912, 21.462], [0.362, 1.412, 23.05], [5.13, 1.737, 19.247], [3.876, 6.665, 23.05], [7.311, 0.084, 18.701], [9.122, 7.961, 23.428], [9.29, 4.115, 19.872], [2.122, 5.524, 23.474], [2.109, 2.71, 23.417], [5.621, 9.325, 21.946], [0.605, 8.501, 19.052], [9.118, 0.265, 23.476], [3.87, -0.06, 21.656], [5.626, 7.962, 23.426], [3.802, 3.371, 19.003], [4.104, 9.921, 15.552], [5.621, 4.074, 21.958], [1.818, 7.819, 17.472], [0.404, 2.664, 19.195], [2.005, 3.898, 19.846], [9.011, 1.49, 13.245], [5.612, 0.265, 23.474], [9.19, 8.933, 19.816], [2.279, 9.283, 19.866], [7.365, 1.411, 23.058], [5.423, 4.506, 19.895], [9.117, 9.324, 21.949], [7.692, 2.236, 17.408], [9.124, 5.518, 23.48], [3.875, 2.661, 21.469], [2.407, 0.783, 15.273], [3.873, 5.187, 21.666], [9.066, 0.298, 17.393], [0.319, 2.011, 17.087], [9.99, 8.418, 13.819], [5.592, 4.265, 17.22], [9.108, 2.708, 23.434], [7.363, 2.658, 21.473], [2.119, 9.329, 21.942], [5.505, 8.424, 15.262], [0.367, 5.186, 21.665], [3.872, 0.036, 19.337], [1.434, 3.135, 14.778], [10.238, 3.721, 15.728], [7.15, 4.634, 12.265], [8.59, 0.825, 15.351], [10.349, 4.308, 17.78], [4.662, 6.406, 19.833], [2.274, 1.505, 19.056], [0.365, 7.911, 21.465], [7.373, 6.665, 23.057], [4.242, 7.068, 14.476], [7.375, 7.91, 21.468], [3.431, 5.647, 18.639], [8.004, 8.4, 14.079], [10.361, 6.586, 13.818], [8.443, 6.358, 14.038], [1.865, 5.902, 17.109], [0.214, 6.465, 19.055], [6.978, 1.733, 15.756], [4.132, 4.28, 13.195], [5.383, 0.931, 15.654], [7.601, 4.594, 14.005], [5.821, 5.52, 14.823], [8.228, 6.111, 18.486], [2.125, 1.358, 17.058], [3.536, -0.232, 17.432], [0.65, 5.888, 12.396], [3.141, 2.996, 17.179], [5.92, 7.136, 18.581], [3.203, 1.904, 13.118], [5.558, 2.553, 11.724], [6.854, 5.81, 16.814], [8.261, 4.585, 15.978], [4.597, 3.765, 15.197]]}, "run_times": ["melt and quench of 2 cells with the learned potential PET-MAD, 64 runs (166 atoms): 2,006 to 6,921 s each on 4 vCPUs (AMD EPYC, Intel Xeon).", "r²SCAN relaxation, 128 runs (166 atoms): 451 to 1,874 s each on 16 vCPUs (AMD EPYC, Intel Xeon).", "HSE06 single point, 4 runs (166 atoms): 658 to 1,834 s each on 16 vCPUs (AMD EPYC, Intel Xeon)."]}